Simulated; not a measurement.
{"formula": "CsK2Yb(PO4)2", "space_group": "P-3m1", "property": "orbital make-up of the electronic states", "method": {"name": "r²SCAN, with Löwdin's projections of the states", "program": "our DFT code", "known_error": "In our tests on 61 crystals, our DFT code and VASP agreed within 0.05 eV on a centre and 1 point on a share nine times in ten, but another choice of orbitals often changes a share by 10 to 60% of itself, and typically moves a centre by 0.1 eV, or by 0.3 for an early metal's d and 0.7 for a metal's p."}, "notes": ["Our DFT code projects the states on free atoms' orbitals, made orthogonal by Löwdin's method, and our own script averages over energy, so counts and shares are approximate.", "A shell's centre is the mean energy of the middle 80% of its filled states, over all its element's atoms, and its marks are the means around their 10% and 90% points. Its count includes its share of the bonds, so a formally empty shell has one too.", "What a shell has below the lowest energy that is counted, as in the 2s bands of N, O and F, is left out, so its count can be short.", "Energies are from the valence-band top, and states are counted down to −12 eV, or −17 for Cs 5p and K 3p. A shell may have gaps between its marks, so its centre is a mean and needn't be a level. Weight in a distant band can pull a mark far out, and the centre too.", "The shares of the highest filled and the lowest empty state are means over any states that are degenerate with them. Those within 0.3 eV can differ, since a flatter band nearby can outweigh that state.", "The rest of the states lies in shells that aren't named, such as most elements' outer s, or in no orbital, as between the atoms. Most metals' empty p shells aren't projected on, so their neighbours' counts and shares take in part of that weight.", "The empty d shell of Cs isn't projected on, so the other atoms' shares take in part of that weight.", "The d shell of Yb is wide enough to take in part of the neighbours' states, so its weight in the filled states can be too high.", "These states are calculated without spin–orbit coupling, which would split Cs 5p and Yb 4f.", "The remaining notes are on the crystal's structure and ground state.", "r²SCAN binds trivalent Yb too weakly, by about 0.6 eV for each Yb atom beyond its usual error, and divalent YbCl₂ by 0.4, in our tests against measurement. It also puts Yb's filled 4f levels too high, which narrows the gap of a compound of divalent Yb or closes it.", "Beside the open 4f shell of trivalent Ce, Eu or Yb, the gap in r²SCAN usually opens at the 4f levels, and was 4 to 8 times too narrow in our tests on five oxides.", "With spin–orbit coupling a gap in r²SCAN is usually too narrow, so it needn't be nearer the real one than the gap without.", "r²SCAN can choose the wrong magnetic order, or give one to a crystal that really has none."], "caution": "The crystal's structure or ground state is in some doubt; see the notes after the results.", "structure": {"cell": {"a": 5.64, "c": 7.903}, "sites": [["Cs", "1a", 0, 0, 0], ["K", "2d", "1/3", "2/3", 0.2579], ["Yb", "1b", 0, 0, 0.5], ["P", "2d", "1/3", "2/3", 0.7296], ["O", "2d", "1/3", "2/3", 0.9209], ["O", "6i", 0.1845, 0.8155, 0.6607]], "relaxed_in": "r²SCAN", "starting_structure": "a measured one from the Crystallography Open Database"}, "values": {"filled_shells": {"Cs 5p": {"electrons_per_atom": 5.9, "centre_eV": -6.4, "lower_mark_eV": -6.6, "upper_mark_eV": -5.4}, "K 3p": {"electrons_per_atom": 6.0, "centre_eV": -11.93, "lower_mark_eV": -12.0, "upper_mark_eV": -11.9}, "Yb 5d": {"electrons_per_atom": 1.3, "centre_eV": -3.89, "lower_mark_eV": -7.5, "upper_mark_eV": -1.4}, "Yb 4f": {"electrons_per_atom": 13.0, "centre_eV": -1.26, "lower_mark_eV": -2.4, "upper_mark_eV": -0.3}, "P 3p": {"electrons_per_atom": 1.1, "centre_eV": -4.9, "lower_mark_eV": -5.9, "upper_mark_eV": -2.7}, "O 2p": {"electrons_per_atom": 5.1, "centre_eV": -2.58, "lower_mark_eV": -5.9, "upper_mark_eV": -0.4}}, "shares_within_0.3_eV_of_the_valence_band_top_percent": {"O 2p": 65, "Yb 4f": 33, "the rest": 1}, "shares_within_0.3_eV_of_the_conduction_band_bottom_percent": {"Yb 4f": 91, "O 2p": 8, "the rest": 1}, "shares_of_the_highest_filled_state_percent": {"O 2p": 50, "Yb 4f": 49, "the rest": 1}, "shares_of_the_lowest_empty_state_percent": {"Yb 4f": 95, "O 2p": 3, "the rest": 1}, "other_spins_edge_below_the_valence_band_top_eV": 0.14, "other_spins_edge_above_the_conduction_band_bottom_eV": 4.8, "top_and_bottom_have_opposite_spins": false}, "ground_state": {"method": "r²SCAN", "program": "our DFT code", "energy_above_hull_meV_per_atom": 0, "magnetic_order": "ferromagnetic", "kind_of_order_is_decided_in_this_method": false}, "notes_on_the_results": {"notes": ["The highest energy at which Cs 5p holds most of the states is −6.22 eV, and the next band begins 0.25 eV above that. The highest energy at which K 3p holds most of the states is −11.87 eV, and the next band begins 3.65 eV above that.", "The remaining notes are on the crystal's structure and ground state.", "The magnetic order is undecided, since the lowest states are too close to rank with confidence.", "The gap depends on the order: in r²SCAN and on the same k-points, another state, with opposed spins and no net moment, has a gap that is 0.07 eV wider."]}, "run_times": {"this_property": ["Our DFT code, r²SCAN single point with density of states (14 atoms, 144 k-points, 1,008-point k-mesh for the density of states, spin-polarised): 38 s on 16 vCPUs (AMD EPYC)."]}}